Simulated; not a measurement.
{"material": "amorphous Lu₀.₆Hf₀.₄O₁.₂₄N₀.₃₁ on Ge₇Sn", "family": "amorphous insulators on silicon, germanium and other cubic channels", "design": {"channel": "Ge7Sn", "host": "Lu", "guest": "Hf", "share": 0.4, "nitrogen": 0.2}, "what": "one periodic stack of amorphous Lu₀.₆Hf₀.₄O₁.₂₄N₀.₃₁ and Ge₇Sn(001), with two interfaces", "formula": "Hf21Lu31Sn12Ge76N19O76", "method": "A stack is periodic, with two abrupt interfaces on Ge₇Sn(001), and has no native oxide, interlayer, hydrogen or fixed charge. The insulator has just enough extra anions to take the electrons of the faces' cut bonds. The channel is an unstrained, ordered cell of eight atoms, and not a random alloy. The insulator was melted and quenched between the faces by the learned potential PET-MAD, with every mass set to 25 u, under restraints that keep the channel whole, its back bonds free of anions, the anions apart and the film unpolarised. Then r²SCAN relaxed it for up to about eight steps at one k-point, with the channel's inner planes held, and lined up the two sides by the potentials at their atoms. The insulator's edges are medians over 6 cells of the glass alone, which PET-MAD quenched and r²SCAN relaxed. They are from PBE0 with 1/ε∞ of exact exchange, in one snapshot of PET-MAD's zero-point and 300 K vibrations. The channel's edges are HSE06's at r²SCAN's lattice, with the valence edge raised as spin–orbit coupling raises r²SCAN's. The code is our DFT code, but for the channel's lattice and spin–orbit shift and the glass's ε∞, which are VASP's.", "check_against_measurements": {"summary": "This method failed its check, against internal photoemission from one group on 12 channels and photoemission from seven groups on silicon. Between channels, a change in the insulator's conduction edge over the channel's valence edge was 0.68 eV off (root mean square), where 0.5 was allowed and predicting no change gives 0.70. A change of insulator was 0.69 eV off for electrons, against 0.64, and 0.87 for holes, against 0.92. Without silica, both were about twice as far off as predicting no change. Against internal photoemission, the conduction edges of insulators other than silica lay 0.5 eV too low on silicon, on average, and 0.5 eV too high on germanium. Barriers for holes were 0.7 eV too high on average, and Al₂O₃'s and HfO₂'s on silicon 0.9 to 2.3 eV too high. Nine of the alloy channels weren't compared, SiGe among them. The channel's gap, which the barrier for electrons subtracts, is unchecked, as are the density, the permittivity and the bonds.", "properties": {}}, "caveats": ["The potential feels no long-range field, and it sets where the ions near the interface end up, and so the interface's dipole. Melting eight pairs again in r²SCAN moved their mean barriers by up to 0.7 eV, and the standard errors leave that out.", "A stack has a gap if r²SCAN gives it over 0.3 eV at its one k-point. The others are averaged in, and the mean is unsound if they are the majority.", "By our own rule, a cell is partly crystallised if its cations' strongest Bragg peak is over half a perfect crystal's. Glassy ones have 0.15 to 0.4 of it, and some lie between.", "The hybrid's gaps of these glasses can miss those of real films by about 2 eV either way. Silica's is 9.9 eV against a measured 8.9 (Afanas'ev and Stesmans, 2000)."], "caution": "Some of these results are doubtful; see the notes after them.", "this_stack": {"electron_barrier_ev": 2.933, "hole_barrier_ev": 1.627, "r2scan_gap_at_one_k_point_ev": 0.273}, "mean_of_all_stacks": {"electron_barrier_ev": 2.989, "hole_barrier_ev": 1.572, "percent_with_a_gap": 50.0}, "partly_crystallised": false, "strongest_bragg_peak_of_the_cations": 0.304, "mean_atom_of_the_channel_faces": {"bonds_to_insulator_anions": 1.875, "bonds_to_insulator_cations": 0.0, "bonds_along_the_face": 0.125, "share_with_under_four_bonds": 0.188}, "largest_force_left_ev_angstrom": 0.07, "quench_ps": 13.8, "structure_from_learned_potential": {"lattice_angstrom": [[11.592, 0.0, 0.0], [0.0, 11.592, 0.0], [0.0, 0.0, 32.385]], "sites_fractional": [["Ge", 0.0117, 0.9263, 0.4572], ["Ge", 0.271, 0.2673, 0.4577], ["Ge", 0.9754, 0.4645, 0.4559], ["Ge", 0.3024, 0.7735, 0.4411], ["Ge", 0.4474, 0.9451, 0.4473], ["Ge", 0.8242, 0.2989, 0.4902], ["Ge", 0.5373, 0.385, 0.4617], ["Ge", 0.7467, 0.8039, 0.4467], ["Ge", 0.1308, 0.3779, 0.4086], ["Sn", 0.3624, 0.1184, 0.4057], ["Ge", 0.1359, 0.8558, 0.4013], ["Sn", 0.4099, 0.5934, 0.4077], ["Ge", 0.6463, 0.3395, 0.3958], ["Sn", 0.8216, 0.1712, 0.4113], ["Ge", 0.6062, 0.8834, 0.3986], ["Sn", 0.858, 0.6218, 0.4122], ["Ge", 0.9997, 0.2519, 0.3632], ["Ge", 0.24, 0.9936, 0.3567], ["Ge", 0.9954, 0.7414, 0.3602], ["Ge", 0.249, 0.5016, 0.3601], ["Ge", 0.4954, 0.2442, 0.3566], ["Ge", 0.7451, 0.0057, 0.3596], ["Ge", 0.4986, 0.7452, 0.3567], ["Ge", 0.7433, 0.4968, 0.3582], ["Ge", 0.125, 0.125, 0.3147], ["Ge", 0.375, 0.375, 0.3147], ["Ge", 0.125, 0.625, 0.3147], ["Ge", 0.375, 0.875, 0.3147], ["Ge", 0.625, 0.125, 0.3147], ["Ge", 0.875, 0.375, 0.3147], ["Ge", 0.625, 0.625, 0.3147], ["Ge", 0.875, 0.875, 0.3147], ["Ge", 0.0041, 0.9959, 0.2714], ["Ge", 0.2459, 0.2541, 0.2714], ["Ge", 0.0041, 0.4959, 0.2714], ["Ge", 0.2459, 0.7541, 0.2714], ["Ge", 0.5041, 0.9959, 0.2714], ["Ge", 0.7459, 0.2541, 0.2714], ["Ge", 0.5041, 0.4959, 0.2714], ["Ge", 0.7459, 0.7541, 0.2714], ["Ge", 0.125, 0.375, 0.2252], ["Sn", 0.375, 0.125, 0.2252], ["Ge", 0.125, 0.875, 0.2252], ["Sn", 0.375, 0.625, 0.2252], ["Ge", 0.625, 0.375, 0.2252], ["Sn", 0.875, 0.125, 0.2252], ["Ge", 0.625, 0.875, 0.2252], ["Sn", 0.875, 0.625, 0.2252], ["Ge", 0.0041, 0.2541, 0.179], ["Ge", 0.2459, 0.9959, 0.179], ["Ge", 0.0041, 0.7541, 0.179], ["Ge", 0.2459, 0.4959, 0.179], ["Ge", 0.5041, 0.2541, 0.179], ["Ge", 0.7459, 0.9959, 0.179], ["Ge", 0.5041, 0.7541, 0.179], ["Ge", 0.7459, 0.4959, 0.179], ["Ge", 0.125, 0.125, 0.1357], ["Ge", 0.375, 0.375, 0.1357], ["Ge", 0.125, 0.625, 0.1357], ["Ge", 0.375, 0.875, 0.1357], ["Ge", 0.625, 0.125, 0.1357], ["Ge", 0.875, 0.375, 0.1357], ["Ge", 0.625, 0.625, 0.1357], ["Ge", 0.875, 0.875, 0.1357], ["Ge", 0.0014, 0.0021, 0.0936], ["Ge", 0.2475, 0.258, 0.0904], ["Ge", 0.0061, 0.4903, 0.0904], ["Ge", 0.2534, 0.7496, 0.0924], ["Ge", 0.516, 0.9883, 0.0925], ["Ge", 0.7504, 0.2521, 0.0887], ["Ge", 0.4983, 0.4982, 0.0883], ["Ge", 0.7573, 0.7433, 0.0947], ["Ge", 0.136, 0.3886, 0.04], ["Sn", 0.3788, 0.1148, 0.0494], ["Ge", 0.12, 0.87, 0.0534], ["Sn", 0.3767, 0.6369, 0.0367], ["Ge", 0.631, 0.3794, 0.043], ["Sn", 0.9035, 0.141, 0.0402], ["Ge", 0.6587, 0.8753, 0.0494], ["Sn", 0.8655, 0.6065, 0.0437], ["Ge", 0.0647, 0.2402, 0.9876], ["Ge", 0.2289, 0.9929, 0.0056], ["Ge", 0.0098, 0.7452, 0.0074], ["Ge", 0.2029, 0.5528, 0.9876], ["Ge", 0.5052, 0.2466, 0.0008], ["Ge", 0.8244, 0.9561, 0.0031], ["Ge", 0.5523, 0.754, 0.0007], ["Ge", 0.7207, 0.5091, 0.9891], ["O", 0.7428, 0.3357, 0.8145], ["O", 0.3475, 0.8396, 0.8604], ["O", 0.394, 0.6626, 0.9145], ["Lu", 0.5862, 0.4839, 0.705], ["O", 0.3946, 0.5601, 0.7192], ["Hf", 0.77, 0.1597, 0.5819], ["O", 0.6501, 0.7426, 0.5826], ["Lu", 0.6778, 0.2397, 0.7597], ["N", 0.0987, 0.8596, 0.738], ["O", 0.6481, 0.3514, 0.6563], ["Hf", 0.1455, 0.9967, 0.7915], ["O", 0.5494, 0.5055, 0.4967], ["Lu", 0.3138, 0.0712, 0.6087], ["O", 0.3641, 0.6517, 0.6355], ["O", 0.5453, 0.1299, 0.9643], ["O", 0.261, 0.7159, 0.4889], ["N", 0.1022, 0.6679, 0.9707], ["Hf", 0.3096, 0.7933, 0.5971], ["O", 0.7976, 0.795, 0.8199], ["O", 0.0785, 0.1315, 0.7597], ["O", 0.1036, 0.328, 0.8271], ["N", 0.1882, 0.6382, 0.855], ["O", 0.5605, 0.4763, 0.8996], ["N", 0.5456, 0.8328, 0.95], ["Lu", 0.349, 0.1311, 0.9391], ["Lu", 0.5189, 0.9269, 0.8453], ["Hf", 0.1393, 0.3127, 0.7647], ["Hf", 0.4781, 0.9867, 0.7509], ["Lu", 0.8201, 0.7103, 0.6036], ["Hf", 0.9058, 0.0511, 0.7499], ["O", 0.4501, 0.925, 0.6021], ["Lu", 0.1082, 0.2692, 0.6375], ["Lu", 0.2617, 0.3161, 0.556], ["Lu", 0.5327, 0.1635, 0.5252], ["O", 0.4291, 0.6509, 0.7931], ["Lu", 0.3723, 0.2109, 0.7068], ["N", 0.0351, 0.9668, 0.5089], ["Lu", 0.6869, 0.779, 0.7033], ["Hf", 0.8497, 0.6639, 0.8604], ["O", 0.7776, 0.1034, 0.7919], ["N", 0.3144, 0.2896, 0.7684], ["N", 0.9829, 0.9472, 0.8019], ["N", 0.5261, 0.8852, 0.7006], ["O", 0.5334, 0.1419, 0.7349], ["N", 0.5797, 0.6498, 0.669], ["Lu", 0.8051, 0.4878, 0.7776], ["Lu", 0.8811, 0.9337, 0.8592], ["O", 0.1963, 0.0924, 0.8377], ["O", 0.9235, 0.0206, 0.5815], ["N", 0.4316, 0.7191, 0.5592], ["Hf", 0.0854, 0.7578, 0.6808], ["Lu", 0.8253, 0.9393, 0.5225], ["O", 0.7485, 0.67, 0.9085], ["Hf", 0.5797, 0.4178, 0.8389], ["Lu", 0.5768, 0.9863, 0.6457], ["Hf", 0.1022, 0.5591, 0.5534], ["O", 0.1653, 0.7117, 0.5748], ["O", 0.9736, 0.5443, 0.8787], ["O", 0.8132, 0.1704, 0.717], ["O", 0.7462, 0.8567, 0.6481], ["Hf", 0.3582, 0.6631, 0.8505], ["O", 0.2235, 0.935, 0.5777], ["Hf", 0.5858, 0.643, 0.9161], ["Lu", 0.0527, 0.8625, 0.5703], ["N", 0.602, 0.6132, 0.9812], ["Hf", 0.5355, 0.6323, 0.6076], ["O", 0.409, 0.3062, 0.9635], ["O", 0.2253, 0.4942, 0.9383], ["O", 0.9065, 0.4325, 0.6623], ["O", 0.6852, 0.8208, 0.497], ["O", 0.6794, 0.0056, 0.8754], ["Lu", 0.6139, 0.7004, 0.8001], ["Lu", 0.2937, 0.4838, 0.6675], ["O", 0.9839, 0.8198, 0.6346], ["O", 0.1598, 0.1702, 0.5852], ["N", 0.6315, 0.2581, 0.5729], ["O", 0.4586, 0.131, 0.6504], ["N", 0.3979, 0.459, 0.8405], ["N", 0.8947, 0.2554, 0.6156], ["Lu", 0.8809, 0.9811, 0.6454], ["N", 0.4121, 0.3035, 0.484], ["Lu", 0.5563, 0.8606, 0.5449], ["Hf", 0.7972, 0.2881, 0.6706], ["N", 0.9678, 0.7816, 0.8839], ["O", 0.7442, 0.5298, 0.5953], ["Lu", 0.3663, 0.2083, 0.8292], ["O", 0.9531, 0.6812, 0.7155], ["Hf", 0.3711, 0.4713, 0.7763], ["O", 0.437, 0.3664, 0.6834], ["O", 0.6578, 0.2986, 0.4913], ["O", 0.3983, 0.1928, 0.5681], ["Lu", 0.3695, 0.4169, 0.9104], ["Lu", 0.0838, 0.2073, 0.8755], ["Hf", 0.9412, 0.7891, 0.769], ["O", 0.6993, 0.628, 0.7464], ["O", 0.7732, 0.0018, 0.9546], ["O", 0.4882, 0.9923, 0.4983], ["O", 0.2254, 0.1355, 0.6673], ["O", 0.3003, 0.0171, 0.7416], ["O", 0.5557, 0.2481, 0.8479], ["O", 0.0441, 0.2687, 0.936], ["O", 0.5478, 0.4186, 0.7726], ["O", 0.937, 0.6271, 0.7993], ["O", 0.177, 0.2328, 0.5008], ["Lu", 0.078, 0.5162, 0.8215], ["Lu", 0.0429, 0.1351, 0.5368], ["O", 0.0019, 0.0389, 0.6894], ["O", 0.0304, 0.5401, 0.4991], ["Lu", 0.6491, 0.432, 0.5491], ["O", 0.2975, 0.2445, 0.8914], ["O", 0.7444, 0.3862, 0.7262], ["O", 0.9179, 0.1217, 0.8689], ["O", 0.5016, 0.4717, 0.5883], ["Hf", 0.1753, 0.988, 0.6978], ["N", 0.8588, 0.9147, 0.4535], ["O", 0.4525, 0.005, 0.9032], ["O", 0.926, 0.8555, 0.9826], ["O", 0.7303, 0.1015, 0.64], ["O", 0.5514, 0.7387, 0.8621], ["O", 0.5727, 0.876, 0.7851], ["O", 0.8886, 0.7934, 0.5523], ["O", 0.1814, 0.1342, 0.9813], ["O", 0.8589, 0.1691, 0.5206], ["O", 0.4358, 0.0492, 0.8094], ["O", 0.7042, 0.5567, 0.8308], ["Hf", 0.6148, 0.9946, 0.9346], ["O", 0.8323, 0.3906, 0.5366], ["O", 0.2769, 0.3505, 0.6219], ["O", 0.1435, 0.3579, 0.6984], ["O", 0.8355, 0.8951, 0.7346], ["O", 0.1492, 0.6002, 0.6763], ["O", 0.2605, 0.4946, 0.5403], ["Hf", 0.0801, 0.6615, 0.9034], ["Hf", 0.3801, 0.8441, 0.9223], ["Lu", 0.0162, 0.5021, 0.7072], ["Lu", 0.4979, 0.2994, 0.6208], ["Lu", 0.4131, 0.729, 0.6925], ["O", 0.1941, 0.4897, 0.7696], ["O", 0.968, 0.5902, 0.593], ["O", 0.0733, 0.3979, 0.5797], ["N", 0.2812, 0.9409, 0.9577], ["Hf", 0.8948, 0.4317, 0.5959], ["N", 0.2363, 0.8559, 0.6622], ["Lu", 0.3848, 0.5987, 0.5132], ["O", 0.6745, 0.0195, 0.5545], ["O", 0.9778, 0.4146, 0.7631], ["Lu", 0.7511, 0.1758, 0.8502]]}, "structure_after_r2scan": {"lattice_angstrom": [[11.592, 0.0, 0.0], [0.0, 11.592, 0.0], [0.0, 0.0, 32.385]], "sites_fractional": [["Ge", 0.0156, 0.9293, 0.4573], ["Ge", 0.2785, 0.2644, 0.4597], ["Ge", 0.9745, 0.458, 0.4584], ["Ge", 0.3001, 0.7637, 0.442], ["Ge", 0.4445, 0.9364, 0.4501], ["Ge", 0.8286, 0.2876, 0.4912], ["Ge", 0.5449, 0.3773, 0.4629], ["Ge", 0.7507, 0.8051, 0.4478], ["Ge", 0.1303, 0.3789, 0.4064], ["Sn", 0.3745, 0.1151, 0.4046], ["Ge", 0.1393, 0.8587, 0.4013], ["Sn", 0.4144, 0.5905, 0.4072], ["Ge", 0.6482, 0.3432, 0.3965], ["Sn", 0.8223, 0.1766, 0.4107], ["Ge", 0.6065, 0.8846, 0.398], ["Sn", 0.8665, 0.6215, 0.4107], ["Ge", 0.0, 0.252, 0.3626], ["Ge", 0.2428, 0.9959, 0.3567], ["Ge", 0.9986, 0.7455, 0.3598], ["Ge", 0.2522, 0.5011, 0.3598], ["Ge", 0.4986, 0.2482, 0.3563], ["Ge", 0.7478, 0.0067, 0.3603], ["Ge", 0.4993, 0.746, 0.3565], ["Ge", 0.7453, 0.4995, 0.3582], ["Ge", 0.125, 0.125, 0.3147], ["Ge", 0.375, 0.375, 0.3147], ["Ge", 0.125, 0.625, 0.3147], ["Ge", 0.375, 0.875, 0.3147], ["Ge", 0.625, 0.125, 0.3147], ["Ge", 0.875, 0.375, 0.3147], ["Ge", 0.625, 0.625, 0.3147], ["Ge", 0.875, 0.875, 0.3147], ["Ge", 0.0041, 0.9959, 0.2714], ["Ge", 0.2459, 0.2541, 0.2714], ["Ge", 0.0041, 0.4959, 0.2714], ["Ge", 0.2459, 0.7541, 0.2714], ["Ge", 0.5041, 0.9959, 0.2714], ["Ge", 0.7459, 0.2541, 0.2714], ["Ge", 0.5041, 0.4959, 0.2714], ["Ge", 0.7459, 0.7541, 0.2714], ["Ge", 0.125, 0.375, 0.2252], ["Sn", 0.375, 0.125, 0.2252], ["Ge", 0.125, 0.875, 0.2252], ["Sn", 0.375, 0.625, 0.2252], ["Ge", 0.625, 0.375, 0.2252], ["Sn", 0.875, 0.125, 0.2252], ["Ge", 0.625, 0.875, 0.2252], ["Sn", 0.875, 0.625, 0.2252], ["Ge", 0.0041, 0.2541, 0.179], ["Ge", 0.2459, 0.9959, 0.179], ["Ge", 0.0041, 0.7541, 0.179], ["Ge", 0.2459, 0.4959, 0.179], ["Ge", 0.5041, 0.2541, 0.179], ["Ge", 0.7459, 0.9959, 0.179], ["Ge", 0.5041, 0.7541, 0.179], ["Ge", 0.7459, 0.4959, 0.179], ["Ge", 0.125, 0.125, 0.1357], ["Ge", 0.375, 0.375, 0.1357], ["Ge", 0.125, 0.625, 0.1357], ["Ge", 0.375, 0.875, 0.1357], ["Ge", 0.625, 0.125, 0.1357], ["Ge", 0.875, 0.375, 0.1357], ["Ge", 0.625, 0.625, 0.1357], ["Ge", 0.875, 0.875, 0.1357], ["Ge", 0.0001, 0.0042, 0.0944], ["Ge", 0.2465, 0.2583, 0.0912], ["Ge", 0.0072, 0.4862, 0.0911], ["Ge", 0.2529, 0.75, 0.0929], ["Ge", 0.5143, 0.9907, 0.0932], ["Ge", 0.7531, 0.2491, 0.0898], ["Ge", 0.4951, 0.5012, 0.0886], ["Ge", 0.7521, 0.7475, 0.0952], ["Ge", 0.1384, 0.3894, 0.0402], ["Sn", 0.3747, 0.1143, 0.0503], ["Ge", 0.121, 0.8745, 0.055], ["Sn", 0.3744, 0.6396, 0.0359], ["Ge", 0.6226, 0.3678, 0.046], ["Sn", 0.9043, 0.1421, 0.04], ["Ge", 0.6548, 0.8795, 0.0496], ["Sn", 0.878, 0.619, 0.0473], ["Ge", 0.0657, 0.2418, 0.9888], ["Ge", 0.2284, 0.9931, 0.0061], ["Ge", 0.0138, 0.7545, 0.0076], ["Ge", 0.2011, 0.5549, 0.9892], ["Ge", 0.4974, 0.2445, 0.0021], ["Ge", 0.8209, 0.9589, 0.0053], ["Ge", 0.547, 0.7599, 0.002], ["Ge", 0.7046, 0.5282, 0.0082], ["O", 0.7445, 0.3309, 0.8164], ["O", 0.3504, 0.8362, 0.8616], ["O", 0.3926, 0.6587, 0.9163], ["Lu", 0.5909, 0.4798, 0.7068], ["O", 0.4008, 0.5556, 0.7203], ["Hf", 0.7788, 0.1548, 0.5847], ["O", 0.6561, 0.7406, 0.5844], ["Lu", 0.6826, 0.2354, 0.7611], ["N", 0.1053, 0.8452, 0.7364], ["O", 0.6546, 0.3466, 0.6583], ["Hf", 0.1535, 0.9965, 0.7934], ["O", 0.5552, 0.4985, 0.497], ["Lu", 0.3218, 0.0655, 0.6094], ["O", 0.3728, 0.6429, 0.6359], ["O", 0.5418, 0.1302, 0.9664], ["O", 0.2633, 0.7078, 0.49], ["N", 0.1018, 0.6705, 0.9722], ["Hf", 0.3154, 0.7862, 0.5982], ["O", 0.786, 0.7926, 0.8283], ["O", 0.0803, 0.1287, 0.7629], ["O", 0.1063, 0.3274, 0.8283], ["N", 0.1915, 0.6347, 0.8555], ["O", 0.5589, 0.4741, 0.9025], ["N", 0.5454, 0.8309, 0.9506], ["Lu", 0.3468, 0.1302, 0.94], ["Lu", 0.52, 0.9267, 0.8473], ["Hf", 0.1432, 0.3094, 0.7658], ["Hf", 0.4816, 0.9809, 0.7525], ["Lu", 0.8275, 0.7071, 0.604], ["Hf", 0.9102, 0.0475, 0.752], ["O", 0.4567, 0.9193, 0.6027], ["Lu", 0.1133, 0.2579, 0.6398], ["Lu", 0.2683, 0.3116, 0.5583], ["Lu", 0.5445, 0.1553, 0.528], ["O", 0.4343, 0.6475, 0.7946], ["Lu", 0.3786, 0.2058, 0.7082], ["N", 0.0421, 0.9659, 0.509], ["Lu", 0.6928, 0.7711, 0.704], ["Hf", 0.8502, 0.6593, 0.8637], ["O", 0.7823, 0.0981, 0.7938], ["N", 0.3176, 0.2844, 0.77], ["N", 0.9917, 0.9374, 0.8018], ["N", 0.5322, 0.8803, 0.702], ["O", 0.5377, 0.136, 0.737], ["N", 0.5866, 0.643, 0.6699], ["Lu", 0.8073, 0.4859, 0.7797], ["Lu", 0.8877, 0.9267, 0.8586], ["O", 0.1965, 0.0895, 0.8406], ["O", 0.9304, 0.0167, 0.5828], ["N", 0.4385, 0.7121, 0.5599], ["Hf", 0.0933, 0.7468, 0.6793], ["Lu", 0.8306, 0.9389, 0.5238], ["O", 0.7523, 0.6516, 0.9136], ["Hf", 0.5815, 0.4143, 0.8411], ["Lu", 0.583, 0.9807, 0.6469], ["Hf", 0.1085, 0.5534, 0.5536], ["O", 0.1716, 0.7055, 0.5754], ["O", 0.9779, 0.5398, 0.8797], ["O", 0.8196, 0.1668, 0.7185], ["O", 0.7566, 0.8484, 0.6495], ["Hf", 0.3608, 0.6583, 0.8511], ["O", 0.2294, 0.9288, 0.5795], ["Hf", 0.5875, 0.6409, 0.9175], ["Lu", 0.0596, 0.858, 0.5699], ["N", 0.5952, 0.6122, 0.9853], ["Hf", 0.5444, 0.625, 0.6087], ["O", 0.4058, 0.308, 0.9649], ["O", 0.2195, 0.4935, 0.9403], ["O", 0.9075, 0.4329, 0.6625], ["O", 0.6878, 0.8186, 0.4972], ["O", 0.6765, 0.0075, 0.878], ["Lu", 0.6218, 0.7003, 0.803], ["Lu", 0.3026, 0.4802, 0.6675], ["O", 0.9936, 0.8161, 0.6339], ["O", 0.1673, 0.1645, 0.586], ["N", 0.641, 0.2536, 0.5747], ["O", 0.4663, 0.1248, 0.6517], ["N", 0.3997, 0.4562, 0.842], ["N", 0.9037, 0.2513, 0.6176], ["Lu", 0.8899, 0.974, 0.6476], ["N", 0.4181, 0.2973, 0.4843], ["Lu", 0.5609, 0.854, 0.5468], ["Hf", 0.8041, 0.2873, 0.6729], ["N", 0.9704, 0.7757, 0.8861], ["O", 0.7506, 0.5262, 0.5948], ["Lu", 0.369, 0.2072, 0.8313], ["O", 0.9568, 0.6738, 0.7134], ["Hf", 0.3755, 0.4682, 0.7773], ["O", 0.4432, 0.3604, 0.6851], ["O", 0.6616, 0.2898, 0.4918], ["O", 0.4072, 0.1885, 0.5692], ["Lu", 0.3667, 0.4196, 0.9111], ["Lu", 0.0847, 0.2084, 0.8765], ["Hf", 0.9558, 0.7837, 0.7658], ["O", 0.7015, 0.624, 0.7487], ["O", 0.7669, 0.0077, 0.9581], ["O", 0.4887, 0.9851, 0.4994], ["O", 0.234, 0.1252, 0.6684], ["O", 0.3019, 0.005, 0.744], ["O", 0.5556, 0.2453, 0.8508], ["O", 0.0395, 0.2703, 0.9378], ["O", 0.551, 0.4114, 0.7747], ["O", 0.9369, 0.6291, 0.8006], ["O", 0.1829, 0.2312, 0.5014], ["Lu", 0.0794, 0.5154, 0.821], ["Lu", 0.0481, 0.1321, 0.5385], ["O", 0.0122, 0.033, 0.6912], ["O", 0.0367, 0.5379, 0.4987], ["Lu", 0.6569, 0.4263, 0.5496], ["O", 0.2946, 0.2454, 0.8934], ["O", 0.7511, 0.383, 0.728], ["O", 0.9214, 0.1191, 0.8701], ["O", 0.5092, 0.4644, 0.589], ["Hf", 0.1836, 0.9758, 0.6984], ["N", 0.8627, 0.9131, 0.4541], ["O", 0.4496, 0.0039, 0.9052], ["O", 0.9184, 0.856, 0.9838], ["O", 0.7381, 0.0927, 0.6414], ["O", 0.5535, 0.7347, 0.8651], ["O", 0.5742, 0.8736, 0.7874], ["O", 0.8934, 0.7909, 0.5522], ["O", 0.1796, 0.1339, 0.9825], ["O", 0.863, 0.16, 0.5222], ["O", 0.4354, 0.0466, 0.8108], ["O", 0.707, 0.5514, 0.8336], ["Hf", 0.6117, 0.996, 0.9359], ["O", 0.8397, 0.3835, 0.5364], ["O", 0.2822, 0.3432, 0.6237], ["O", 0.1436, 0.3475, 0.7001], ["O", 0.8435, 0.8907, 0.7355], ["O", 0.1552, 0.5891, 0.6764], ["O", 0.2666, 0.4888, 0.5408], ["Hf", 0.0839, 0.6555, 0.9042], ["Hf", 0.3776, 0.8407, 0.9232], ["Lu", 0.0202, 0.4951, 0.7075], ["Lu", 0.5057, 0.2938, 0.6224], ["Lu", 0.417, 0.7255, 0.6934], ["O", 0.1993, 0.4855, 0.7703], ["O", 0.9753, 0.5854, 0.5933], ["O", 0.0789, 0.3919, 0.579], ["N", 0.2775, 0.9384, 0.9584], ["Hf", 0.9023, 0.4268, 0.5965], ["N", 0.2478, 0.8425, 0.6635], ["Lu", 0.3915, 0.5924, 0.5144], ["O", 0.6767, 0.0184, 0.5545], ["O", 0.9812, 0.4163, 0.765], ["Lu", 0.7544, 0.1714, 0.852]]}, "definitions": "The barrier for holes is the channel's valence edge less the insulator's, and that for electrons is the insulator's conduction edge less the channel's. By our own rule, the glass's valence edge passes over one filled level for every 20 anions, which in oxides usually puts it 0.2 to 0.7 eV under the highest, and with nitrogen can put it further. Its conduction edge passes over up to as many empty levels that are spread over fewer than ten atoms.", "notes_on_the_results": {"caveats": ["The channel has next to no gap in this calculation, and any that the real one has would lower the barrier for electrons."]}, "run_times": ["r²SCAN and HSE06 on the channel's crystal in our DFT code (8 atoms): 55 s on 16 vCPUs (Intel Xeon).", "melt, quench and vibrations of the glass with PET-MAD, 6 runs (102 atoms): 1,607 to 2,399 s each on 4 vCPUs (AMD EPYC).", "r²SCAN relaxation of the glass in our DFT code, 6 runs (102 atoms): 269 to 1,054 s each on 16 vCPUs (AMD EPYC).", "levels of the glass in our DFT code, once with HSE06 and twice with dielectric-dependent PBE0, 6 runs (102 atoms): 591 to 1,248 s each on 16 vCPUs (AMD EPYC, Intel Xeon).", "melt and quench of the insulator on the channel with PET-MAD, 10 runs (235 atoms): 944 to 1,644 s each on 16 vCPUs (AMD EPYC).", "r²SCAN relaxation of the stack in our DFT code, 10 runs (235 atoms): 434 to 1,047 s each on 16 vCPUs (AMD EPYC, Intel Xeon)."]}